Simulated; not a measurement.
{"material": "amorphous Sb₁₉Si₁₂Se₄₁Te₂₈", "nominal_atomic_percent": {"Sb": 19.0, "Se": 41.0, "Si": 12.0, "Te": 28.0}, "how_its_cells_were_made": "A learned potential (a NEP) cooled 6 melts of about 100 atoms (starting temperature 1200 K) at 0.7 K/ps, under 0.3 GPa, and another, PET-MAD, annealed them. VASP, in r²SCAN+rVV10 without spin, then relaxed each glass's atoms and volume at 0 K. The melts were cooled under a load, which was chosen to bring six trial glasses near their measured densities. So fast a quench leaves more disorder than a real glass has, and the composition may really crystallise or unmix.", "cell": "Number 3 of 6. One cell's values scatter about the glass's.", "atoms_in_the_cell": {"Sb": 18, "Se": 40, "Si": 12, "Te": 27}, "structure": {"method": "A learned potential's quench, last relaxed in r²SCAN+rVV10 by our DFT code.", "cubic_cell_side_angstrom": 14.835, "positions_angstrom": {"Sb": [[0.04, 0.73, 11.37], [6.24, 6.97, 3.02], [5.92, 4.74, 12.64], [7.2, 9.94, 5.78], [14.73, 3.81, 5.3], [13.97, 11.58, 5.2], [2.7, 2.82, 13.7], [9.46, 6.21, 13.76], [10.24, 9.12, 2.75], [11.75, 5.65, 2.12], [12.03, 7.59, 8.41], [8.9, 6.09, 6.36], [6.75, 11.28, 9.8], [4.59, 3.92, 6.65], [8.42, 12.95, 2.5], [4.84, 2.2, 10.19], [7.81, 1.31, 6.87], [4.47, 14.51, 14.78]], "Se": [[9.31, 6.77, 2.0], [7.99, 1.18, 12.71], [5.65, 1.04, 5.42], [3.84, 10.76, 11.48], [0.72, 7.66, 8.91], [12.85, 11.24, 12.74], [5.54, 2.95, 2.23], [9.4, 4.55, 11.6], [10.56, 13.74, 11.0], [12.17, 1.54, 4.78], [12.32, 10.01, 9.35], [3.91, 6.01, 8.14], [9.23, 3.96, 4.77], [6.3, 9.79, 14.07], [14.49, 13.15, 10.46], [6.64, 7.04, 11.66], [9.98, 13.09, 14.35], [9.05, 11.39, 8.47], [0.78, 6.02, 12.25], [14.62, 0.86, 7.69], [12.53, 5.18, 5.7], [0.41, 11.8, 7.44], [9.54, 7.7, 9.27], [3.71, 4.45, 11.33], [3.3, 12.21, 0.05], [6.21, 13.24, 13.03], [11.12, 2.49, 7.96], [9.4, 10.17, 11.96], [0.6, 4.15, 8.9], [11.89, 13.56, 7.45], [4.89, 6.21, 14.59], [3.39, 2.04, 8.06], [3.14, 8.73, 12.5], [5.4, 13.97, 2.42], [6.5, 6.7, 5.62], [12.46, 6.02, 10.45], [1.39, 5.89, 5.55], [11.32, 1.78, 13.49], [8.68, 4.06, 0.22], [3.81, 7.6, 3.73]], "Si": [[5.22, 7.99, 13.18], [9.97, 0.02, 12.9], [1.68, 5.87, 7.82], [10.09, 9.87, 9.78], [12.45, 0.88, 6.98], [14.69, 5.92, 10.16], [14.07, 13.53, 8.28], [11.18, 3.34, 5.8], [6.38, 1.06, 3.21], [4.88, 11.49, 13.39], [10.75, 11.98, 12.48], [9.36, 2.94, 13.18]], "Te": [[5.26, 12.7, 7.9], [6.98, 3.8, 8.21], [10.13, 8.58, 5.55], [12.25, 5.95, 14.18], [11.02, 12.25, 3.54], [14.46, 14.42, 13.87], [2.21, 4.9, 1.65], [6.93, 14.78, 9.16], [12.6, 9.7, 0.07], [2.93, 0.54, 11.78], [2.48, 13.88, 5.26], [0.07, 3.74, 13.17], [8.83, 0.93, 2.75], [1.12, 9.82, 4.43], [1.12, 7.39, 0.66], [6.93, 9.74, 2.93], [3.19, 2.33, 3.09], [4.37, 10.04, 6.66], [0.09, 14.01, 3.99], [1.55, 0.86, 0.76], [5.79, 8.81, 8.76], [12.97, 8.1, 2.81], [3.35, 8.75, 1.5], [3.24, 11.61, 3.96], [8.06, 12.68, 5.27], [13.14, 11.89, 1.71], [14.57, 3.96, 2.43]]}}, "density": {"method": "The volume that VASP's r²SCAN+rVV10 gave after the learned potential's quench.", "known_error": "It was about 4% under the measured density in 32 chalcogenide glasses and films.", "g_per_cm3": 4.65}, "thermal_conductivity": {"method": "Calculated by the harmonic theory of Allen and Feldman, in r²SCAN+rVV10 without spin, by our plane-wave PAW DFT code. That relaxed the cell's atoms again at its volume, to 0.003 eV/Å, and found its force constants by perturbation theory, at 300 eV and Γ. They were interpolated to 4×4×4 wavevectors, with the long-ranged forces of the Born charges. A mode's diffusivity sums its couplings to the others by the heat flux, and we gave that sum's delta function a Gaussian's standard deviation of 0.36 meV, which is four spacings of the lower half of the modes. The modes have Bose–Einstein statistics, and the structure is frozen at every temperature. Anharmonicity, the long free paths of sound waves, any electrons' heat and a film's interfaces are left out.", "known_error": "It usually reads low, and it failed its check on changes. For about 35 chalcogenide glasses and films at room temperature, it gave a median of about 0.75 of the measured value, and 0.6 to 1.15 for eight in ten. Most bulk selenides read about 0.7, as did Ge₂Sb₂Te₅, the best-measured film, while one laboratory's films and two Te-rich glasses mostly read high. It followed the changes among bulk Ge–Ga–Se glasses, but among like tellurides it did worse than assuming none. Other temperatures are unchecked, and many such glasses soften or crystallise below 600 K.", "cautions": ["Some of these results are doubtful; see the notes after them."], "at_300_k_w_per_m_k": 0.126, "along_x_y_and_z_at_300_k_w_per_m_k": [0.123, 0.133, 0.122], "by_temperature_w_per_m_k": {"100 K": 0.117, "150 K": 0.122, "200 K": 0.124, "250 K": 0.125, "300 K": 0.126, "400 K": 0.127, "500 K": 0.127, "600 K": 0.128}, "notes_on_the_results": {"cautions": ["In this cell, some interpolated modes away from Γ are imaginary, and are left out."]}}, "dielectric_response": {"method": "Perturbation theory in r²SCAN+rVV10 by our DFT code, on one shifted k-point, with the ions' part from the harmonic modes at Γ. One soft mode can dominate that part in a cell.", "known_error": "These weren't checked against measurements, and defect levels in a quenched cell's gap can inflate them. In 99 chalcogenide cells the electronic constant was a median 6% above that of a method in VASP, and the static one 9%. In this cell, the program warned that the k-points may be too few for this response.", "electronic_dielectric_constant": 9.1, "static_dielectric_constant": 18.5, "mean_born_charges_e": {"Sb": 2.8, "Se": -1.49, "Si": 2.41, "Te": -0.73}}, "run_times": ["r²SCAN+rVV10 relaxation, perturbation theory with a field and Allen–Feldman sums in our DFT code (97 atoms): 1,271 s on 16 vCPUs (AMD EPYC)."]}